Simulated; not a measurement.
{"formula": "Np2H2I3Cl", "space_group": "P3m1", "property": "magnetic ground state among collinear orders", "method": {"name": "r²SCAN+rVV10", "program": "dft", "known_error": "On compounds of Ce, Yb and the actinides in our tests, it told rightly whether a magnet has a net moment or is an antiferromagnet in 29 of 41, and gave moments to 30 of 43 that have no magnetic order."}, "notes": ["The moments are spins alone, and a site's is that within a sphere whose radius is about 0.4 of its atom's shortest bond.", "A label such as Np1 counts that element's sites, in the structure's order.", "The values with spin–orbit coupling rest on a further run, with no atom moved and the spins started along c. All the others leave it out. A small change in an actinide's spin doesn't show that the coupling matters little.", "A partly filled 5f shell has several states in r²SCAN, and a calculation can end in one that is up to 0.1 eV per atom above the lowest, with another gap and another ranking of the magnetic orders.", "The moments on neptunium are the spins alone, without the orbital moment, which opposes the spin and is usually as large or larger. The real moments on neptunium, and their order, may be quite different, or they may vanish.", "r²SCAN puts the filled 5f levels of neptunium too high and the empty ones too low, so the real gap may be much wider than r²SCAN's, as it was by 1.5 to 2 eV in our tests of three dioxides.", "With spin–orbit coupling a gap in r²SCAN+rVV10 is usually too narrow, so it needn't be nearer the real one than the gap without."], "caution": "Some of these results are doubtful; see the notes after them.", "structure": {"cell": {"a": 4.05, "c": 14.833}, "sites": [["Np", "1a", 0, 0, 0], ["Np", "1a", 0, 0, 0.4728], ["H", "1b", "1/3", "2/3", 0.4775], ["H", "1c", "2/3", "1/3", 1.0016], ["I", "1b", "1/3", "2/3", 0.1466], ["I", "1b", "1/3", "2/3", 0.853], ["I", "1c", "2/3", "1/3", 0.6208], ["Cl", "1c", "2/3", "1/3", 0.3592]], "relaxed_in": "r²SCAN+rVV10", "starting_structure": "a calculated one from the Open Quantum Materials Database"}, "values": {"magnetic_order": "ferromagnetic", "kind_of_order_is_decided_in_this_method": false, "net_moment_μB_per_formula_unit": 8.0, "magnetisation_T": 0.44, "site_moments_μB": {"Np1": 3.39, "Np2": 3.4, "I2": -0.03}, "with_spin_orbit": {"sizes_of_spin_moments_μB": {"Np": 3.26}, "net_spin_moment_μB_per_formula_unit": 7.76}, "without_it_on_the_same_k_points": {"sizes_of_spin_moments_μB": {"Np": 3.39}, "net_spin_moment_μB_per_formula_unit": 8.0}, "list_of_orders": [{"order": "spins opposed in 2/3 of the Np1–Np1 pairs at 4.05 Å, none of the Np1–Np2 pairs at 7.03 Å and none at 7.82 Å", "energy_meV_per_magnetic_atom": -460}, {"order": "spins opposed in 2/3 of the Np1–Np1 pairs at 4.05 Å, none of the Np1–Np2 pairs at 7.03 Å and all at 7.82 Å", "energy_meV_per_magnetic_atom": -459}, {"order": "spins opposed in 2/3 of the Np1–Np1 pairs at 4.05 Å, all of the Np1–Np2 pairs at 7.03 Å and all at 7.82 Å", "energy_meV_per_magnetic_atom": -458}, {"order": "parallel spins", "energy_meV_per_magnetic_atom": 0}]}, "ground_state": {"method": "r²SCAN+rVV10", "program": "dft", "energy_above_hull_meV_per_atom": 5}, "notes_on_the_results": {"notes": ["By their coarse meshes of k-points, the list's energies can be several meV off.", "The magnetic order is undecided, since the runs disagree on how the lowest states rank. One of them has a net moment of 4.0 μB per formula unit, and the values are for another.", "This is the lowest state, but for one that is told of below, found from 11 collinear starts. The list's distances and energies, per Np, are from rougher runs with fewer k-points, on the structure relaxed from parallel spins. With the two compared states relaxed and with the full k-points, the best other state lies 2.5 meV per Np higher. The list leaves out further states, from −458 up.", "The rougher runs and the final ones disagree by far more than their k-points explain, so they probably reached different fillings of the orbitals. So the differences from parallel spins in the list aren't couplings of the spins, and the order is in doubt.", "An earlier run with moments ended about 74 meV per atom below the ground state that is given, in a state of the electrons that the final runs didn't find again. So the crystal's energy is probably too high by about that, and the differences between its magnetic orders are in doubt."]}}